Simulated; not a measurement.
{"material": "amorphous SiO₂/largely crystalline HfO₂ with an oxide layer of B, at 3.6×10¹⁴ cations/cm²", "family": "thinner and thicker dipole layers between amorphous silica and largely crystalline hafnia", "design": {"dopant": "B", "codopant": null, "share": 50, "cations": 4}, "added_cations_1e14_per_cm2": {"B": 3.63}, "method": "Learned potentials made this structure. NEP89 quenched the two films, and PET-MAD relaxed them, and then, with every mass set to 25 u, melted the middle of the stack at 5000 K, held it at 3200 K for 4.5 ps, cooled it to 1400 K in 9 ps and then to 100 K, and relaxed it. r²SCAN at 500 eV (PAW, Γ point, dipole correction) then relaxed it for up to 12 steps, towards 0.12 eV/Å. Atoms tagged 0 stayed where the potentials put them, and those tagged 2 moved as one body. The undoped stacks' and crystalline oxides' values were calculated beforehand in the DFT code, with the same PAW files. A threshold shift is the vacuum step of a blank, which is the same stack with a layer of HfO₂, less this stack's. The blank's layer has as many cations as this one. What HSE06 adds to the blank is taken from a blank with eight. No cell was tested for whether bonds still join the silica to the hafnia.", "check_against_measurements": "At this dose the method failed its check. With La, Al and Y, mean shifts from the blank were 0.165 V off, where predicting no shift gives 0.166, though the three came out in the measured order. From the stack with no layer, which wasn't the check's zero, they were 0.05 V off. The measured values were interpolated or scaled from other doses, and the other elements and quantities are unchecked at this one. No measured shift was compared for B.", "limits": "There is no silicon channel, gate metal or fixed charge, and the layer was put at the interface by hand. The potentials have no explicit long-range electrostatics. PET-MAD's energies favour large dipoles more than r²SCAN's do, so it probably exaggerates differences between layers. The slab's free faces can set its gap. The melt's height is fixed by an assumed volume for each oxide, which the added thickness mostly repeats.", "note": "This is one small glass. Its step scatters from glass to glass by 0.6 to 1.2 V, depending on the layer, so only the mean of many is a prediction. A state's shares are as the DFT code divides it among the atoms, and another division would give other shares.", "zero_of_the_shifts": "The blank only adds HfO₂ to HfO₂, which should shift nothing, yet its vacuum step lies 0.21 ± 0.05 V from that of the stack with no layer, for an unknown cause. So the zero of these shifts is unsure by about that much, and those from the blank were mostly more negative than the measured ones. This layer's mean shift is negative from the blank and positive from the stack with no layer, so the calculation doesn't show which way it moves a threshold.", "threshold_shift_of_all_cells_V": {"mean": -0.098, "standard_error": 0.08, "cells": 127, "mean_from_the_stack_with_no_layer": 0.111}, "r2SCAN": {"vacuum_step_hafnia_less_silica_eV": -1.967, "slab_gap_eV": 4.407, "highest_filled_state_shares": {"Si": 0.0, "O": 0.95, "Hf": 0.05, "B": 0.0}, "lowest_empty_state_shares": {"Si": 0.0, "O": 0.4, "Hf": 0.6, "B": 0.01}, "threshold_shift_V": 0.028, "largest_force_left_eV_per_angstrom": 0.097, "dopants": {"B": {"effective_coordination_number": 2.92, "oxygen_bond_angstrom": 1.37, "share_of_its_oxygens_on_Si": 0.18, "share_of_its_oxygens_on_Hf": 0.73}}, "Si_O_Si_bridges": 45, "oxygens_on_one_Si": 6, "O_O_bonds": 0}, "structure_from_the_learned_potentials": {"cell_angstrom": [10.5, 10.5, 28.0], "elements": "Si O O Si O O O O O O O O O O Si O O O O Si O Si O Si O O O Si O O Si O Si Si O O O O O Si O O Si Si Si Si Si O O O O O O Si Si O O O Si Si Si Si O O O O O O Si Si O O O O O Hf O O Hf Hf O O O Hf Hf O Hf O Hf O O Hf O O O O O O O O O O Hf Hf O Hf O Hf Hf Hf O O Hf O O O O O O O O Hf O O O O O O Hf O O Hf O Hf Hf O Hf O Hf Hf Hf O O O O O B B O B O B O O", "tags": "0110000011001011011111110101001001100110111010111110011011000011000001101222211212122212221112222212212111211111211122111211212112221111222121221111111111", "positions_angstrom": [[5.218, 5.362, 8.152], [1.178, 5.897, 11.618], [9.675, 3.834, 10.024], [4.324, 3.213, 6.263], [1.137, 1.319, 6.078], [6.629, 0.207, 6.281], [0.399, 10.289, 8.233], [4.559, 6.758, 7.593], [2.998, 1.132, 9.171], [3.178, 0.458, 13.332], [2.836, 3.386, 5.621], [2.194, 7.564, 6.808], [0.667, 8.323, 10.312], [7.838, 1.337, 8.398], [2.077, 2.408, 9.436], [9.485, 6.381, 10.254], [4.456, 1.588, 6.391], [8.914, 9.502, 9.501], [5.158, 5.936, 12.414], [9.314, 1.332, 13.318], [5.605, 5.442, 9.719], [3.894, 10.31, 9.365], [4.049, 10.311, 10.958], [6.298, 2.243, 13.659], [0.028, 6.51, 5.66], [9.465, 10.248, 12.97], [10.154, 7.907, 7.814], [0.085, 7.083, 11.259], [5.563, 3.87, 5.387], [4.366, 4.037, 7.685], [9.949, 2.436, 10.792], [4.326, 9.26, 6.44], [7.028, 4.199, 6.088], [10.026, 5.218, 9.234], [10.072, 7.698, 12.652], [3.38, 8.829, 8.805], [7.637, 2.713, 6.297], [5.518, 7.896, 10.712], [5.26, 1.777, 12.486], [1.472, 2.885, 6.357], [3.381, 6.277, 10.435], [6.727, 10.276, 10.48], [6.376, 9.037, 11.484], [0.607, 7.782, 6.49], [2.128, 5.28, 10.408], [0.201, 0.11, 6.611], [8.876, 8.725, 13.102], [6.362, 3.816, 14.056], [9.544, 4.564, 16.725], [7.771, 1.726, 13.287], [5.882, 1.52, 15.05], [1.792, 2.91, 7.949], [9.182, 0.542, 6.3], [4.948, 6.383, 10.887], [8.026, 0.346, 9.701], [9.522, 5.233, 7.71], [8.725, 1.409, 10.68], [0.78, 1.805, 10.168], [10.381, 8.952, 9.046], [7.81, 1.194, 6.796], [5.103, 0.162, 6.833], [3.623, 8.076, 7.379], [1.15, 5.451, 9.113], [10.142, 2.425, 12.407], [5.194, 0.178, 8.44], [0.514, 9.245, 5.776], [6.644, 5.122, 7.384], [0.252, 3.848, 5.884], [9.777, 5.136, 6.122], [4.509, 0.332, 12.422], [2.556, 3.694, 10.371], [8.309, 4.967, 5.401], [5.65, 9.231, 16.897], [5.471, 8.427, 20.789], [5.472, 5.708, 20.604], [1.974, 6.963, 22.186], [1.973, 5.709, 20.604], [4.629, 1.76, 17.555], [8.953, 5.616, 18.421], [5.469, 1.707, 22.178], [9.397, 6.858, 16.466], [3.719, 0.414, 22.542], [3.453, 10.217, 18.984], [7.22, 9.545, 21.075], [0.221, 4.3, 21.092], [1.968, 3.182, 20.796], [3.998, 7.977, 16.195], [7.217, 2.855, 22.612], [8.968, 1.708, 22.18], [8.97, 3.186, 20.799], [9.8, 1.822, 17.646], [5.053, 5.334, 14.294], [7.186, 9.704, 19.057], [7.22, 8.109, 22.608], [1.964, 0.459, 20.591], [8.975, 5.714, 20.61], [8.967, 0.46, 20.591], [1.973, 8.43, 20.788], [0.189, 6.87, 18.722], [0.218, 2.854, 22.613], [5.469, 0.457, 20.59], [5.477, 4.57, 16.649], [3.72, 4.297, 21.084], [0.781, 3.018, 17.663], [0.121, 4.315, 19.038], [5.56, 5.552, 18.4], [3.722, 8.111, 22.607], [2.306, 6.15, 18.522], [6.04, 2.624, 16.639], [2.021, 4.805, 15.085], [8.891, 9.393, 16.996], [4.161, 7.04, 18.081], [5.472, 6.961, 22.187], [7.284, 4.465, 18.949], [5.761, 7.079, 15.398], [3.738, 4.706, 19.021], [7.217, 0.413, 22.547], [3.724, 5.666, 22.559], [7.248, 6.801, 17.902], [0.139, 9.724, 18.917], [3.304, 6.384, 15.124], [3.722, 9.546, 21.071], [0.177, 5.576, 14.837], [3.32, 9.479, 15.167], [7.222, 5.666, 22.565], [1.526, 0.484, 15.033], [8.972, 8.432, 20.797], [8.227, 8.433, 14.536], [8.832, 0.33, 18.431], [5.471, 3.182, 20.793], [0.229, 5.667, 22.568], [1.967, 1.707, 22.179], [2.026, 7.834, 17.108], [5.497, 0.153, 18.366], [7.332, 8.114, 16.28], [9.967, 1.598, 14.778], [0.222, 9.548, 21.073], [0.216, 0.413, 22.548], [8.974, 6.964, 22.193], [0.152, 8.351, 17.457], [7.22, 4.3, 21.09], [3.529, 4.073, 14.1], [3.718, 2.855, 22.608], [0.226, 8.11, 22.606], [7.126, 1.408, 17.828], [1.912, 4.836, 17.086], [2.43, 0.633, 19.201], [2.709, 10.484, 14.522], [7.75, 8.401, 11.989], [0.79, 1.632, 15.089], [5.586, 9.656, 12.787], [9.874, 5.635, 15.908], [1.314, 2.803, 15.626], [1.973, 1.61, 18.452]]}, "structure_after_r2SCAN": {"cell_angstrom": [10.5, 10.5, 28.0], "elements": "Si O O Si O O O O O O O O O O Si O O O O Si O Si O Si O O O Si O O Si O Si Si O O O O O Si O O Si Si Si Si Si O O O O O O Si Si O O O Si Si Si Si O O O O O O Si Si O O O O O Hf O O Hf Hf O O O Hf Hf O Hf O Hf O O Hf O O O O O O O O O O Hf Hf O Hf O Hf Hf Hf O O Hf O O O O O O O O Hf O O O O O O Hf O O Hf O Hf Hf O Hf O Hf Hf Hf O O O O O B B O B O B O O", "tags": "0110000011001011011111110101001001100110111010111110011011000011000001101222211212122212221112222212212111211111211122111211212112221111222121221111111111", "positions_angstrom": [[5.218, 5.362, 8.152], [1.185, 5.86, 11.619], [9.688, 3.807, 10.02], [4.324, 3.213, 6.263], [1.137, 1.319, 6.078], [6.629, 0.207, 6.281], [0.399, 10.289, 8.233], [4.559, 6.758, 7.593], [3.002, 1.123, 9.172], [3.22, 0.349, 13.363], [2.836, 3.386, 5.621], [2.194, 7.564, 6.808], [0.662, 8.307, 10.312], [7.838, 1.337, 8.398], [2.063, 2.382, 9.428], [9.494, 6.35, 10.251], [4.456, 1.588, 6.391], [8.917, 9.497, 9.502], [5.227, 5.812, 12.419], [9.354, 1.24, 13.29], [5.608, 5.394, 9.718], [3.895, 10.303, 9.36], [4.045, 10.275, 10.954], [6.328, 2.075, 13.673], [0.028, 6.51, 5.66], [9.496, 10.164, 12.912], [10.154, 7.907, 7.814], [0.1, 7.049, 11.244], [5.563, 3.87, 5.387], [4.366, 4.037, 7.685], [9.945, 2.404, 10.784], [4.326, 9.26, 6.44], [7.028, 4.199, 6.088], [10.035, 5.192, 9.229], [10.094, 7.627, 12.653], [3.38, 8.829, 8.805], [7.637, 2.713, 6.297], [5.523, 7.823, 10.732], [5.294, 1.686, 12.48], [1.472, 2.885, 6.357], [3.396, 6.217, 10.491], [6.73, 10.222, 10.47], [6.397, 8.971, 11.465], [0.607, 7.782, 6.49], [2.129, 5.239, 10.414], [0.201, 0.11, 6.611], [8.9, 8.653, 13.079], [6.4, 3.622, 14.182], [9.618, 4.39, 16.694], [7.809, 1.613, 13.294], [5.903, 1.284, 15.028], [1.792, 2.91, 7.949], [9.182, 0.542, 6.3], [4.97, 6.308, 10.908], [8.018, 0.334, 9.694], [9.522, 5.233, 7.71], [8.706, 1.392, 10.686], [0.762, 1.765, 10.142], [10.381, 8.952, 9.046], [7.81, 1.194, 6.796], [5.103, 0.162, 6.833], [3.623, 8.076, 7.379], [1.16, 5.433, 9.117], [10.16, 2.362, 12.399], [5.194, 0.178, 8.44], [0.514, 9.245, 5.776], [6.644, 5.122, 7.384], [0.252, 3.848, 5.884], [9.777, 5.136, 6.122], [4.524, 0.25, 12.418], [2.537, 3.653, 10.386], [8.309, 4.967, 5.401], [5.72, 9.064, 16.885], [5.566, 8.244, 20.757], [5.567, 5.525, 20.573], [2.069, 6.78, 22.154], [2.068, 5.526, 20.573], [4.722, 1.614, 17.527], [9.036, 5.435, 18.388], [5.564, 1.524, 22.146], [9.472, 6.684, 16.424], [3.814, 0.231, 22.511], [3.556, 10.043, 18.951], [7.315, 9.362, 21.043], [0.316, 4.117, 21.06], [2.063, 2.999, 20.764], [4.071, 7.817, 16.181], [7.312, 2.672, 22.58], [9.063, 1.524, 22.149], [9.066, 3.003, 20.768], [9.914, 1.655, 17.616], [5.117, 5.191, 14.291], [7.282, 9.543, 19.023], [7.315, 7.926, 22.577], [2.059, 0.276, 20.56], [9.07, 5.53, 20.579], [9.062, 0.277, 20.56], [2.068, 8.246, 20.756], [0.258, 6.696, 18.699], [0.314, 2.671, 22.582], [5.564, 0.273, 20.559], [5.535, 4.404, 16.645], [3.816, 4.114, 21.053], [0.891, 2.843, 17.626], [0.234, 4.139, 19.003], [5.65, 5.388, 18.372], [3.817, 7.928, 22.575], [2.386, 5.959, 18.487], [6.118, 2.46, 16.57], [2.089, 4.642, 15.031], [8.978, 9.228, 16.978], [4.242, 6.861, 18.053], [5.567, 6.778, 22.156], [7.376, 4.286, 18.921], [5.85, 6.914, 15.389], [3.822, 4.534, 18.996], [7.312, 0.23, 22.516], [3.819, 5.483, 22.528], [7.34, 6.625, 17.878], [0.225, 9.542, 18.891], [3.382, 6.221, 15.111], [3.817, 9.363, 21.039], [0.238, 5.395, 14.793], [3.378, 9.316, 15.158], [7.317, 5.483, 22.533], [1.576, 0.318, 15.052], [9.067, 8.249, 20.765], [8.278, 8.358, 14.524], [8.926, 0.165, 18.392], [5.566, 2.998, 20.761], [0.324, 5.484, 22.536], [2.062, 1.524, 22.147], [2.106, 7.652, 17.098], [5.599, 0.008, 18.33], [7.403, 7.962, 16.265], [10.022, 1.444, 14.752], [0.318, 9.364, 21.041], [0.311, 0.23, 22.516], [9.069, 6.781, 22.161], [0.233, 8.171, 17.429], [7.316, 4.117, 21.058], [3.609, 3.918, 14.068], [3.814, 2.672, 22.577], [0.321, 7.927, 22.575], [7.223, 1.234, 17.751], [2.003, 4.67, 17.032], [2.525, 0.449, 19.172], [2.758, 10.332, 14.536], [7.767, 8.332, 11.976], [0.84, 1.466, 15.069], [5.601, 9.573, 12.768], [9.944, 5.459, 15.869], [1.379, 2.641, 15.579], [2.058, 1.422, 18.422]]}, "run_times": ["melt and quench of 2 cells with the learned potential PET-MAD, 64 runs (154 atoms): 2,157 to 5,452 s each on 4 vCPUs (AMD EPYC, Intel Xeon).", "r²SCAN relaxation, 128 runs (154 atoms): 102 to 802 s each on 16 vCPUs (AMD EPYC, Intel Xeon).", "HSE06 single point, 4 runs (154 atoms): 323 to 417 s each on 16 vCPUs (AMD EPYC)."]}